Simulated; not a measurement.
{"formula": "Fe3Rh", "space_group": "P4/mmm", "property": "magnetic moments under pressure", "method": {"name": "r²SCAN, from cells of slightly less and more volume with the shape and atoms relaxed, at 0 K", "program": "dft", "known_error": "In our tests of r²SCAN on three strongly magnetic metals, the net moment's fall with pressure was within 12% of the measured one in two of them, but three times too small in YFe₂, and in 29 crystals whose d ln m/d ln V was 1 or more, another meta-GGA found no magnetic order in half, and typically differed by a factor of two in the rest."}, "notes": ["The remaining notes are on the crystal's structure and ground state.", "r²SCAN can give a metal moments that are too large, or that the real one lacks, and can choose the wrong order."], "caution": "The crystal's structure or ground state is in some doubt; see the notes after the results.", "values": {"log_moment_slope_with_log_volume": 0.36, "hydrostatic_bulk_modulus_GPa": 201}, "structure": {"cell": {"a": 2.921, "c": 5.891}, "sites": [["Fe", "1a", 0, 0, 0], ["Fe", "2h", 0.5, 0.5, 0.2404], ["Rh", "1b", 0, 0, 0.5]], "relaxed_in": "r²SCAN", "starting_structure": "a calculated one from the Alexandria database"}, "ground_state": {"method": "r²SCAN", "program": "dft", "energy_above_hull_meV_per_atom": 0, "magnetic_order": "ferromagnetic"}, "notes_on_the_results": {"notes": ["With 2% less and more volume (steps of 0.02 in ln V), and the shape and atoms relaxed, in the same magnetic order, the pressure changes by +4.22 and −3.84 GPa, which is a bulk modulus of 201 GPa. Each 1% of volume changes a by 0.32% and c by 0.35%.", "The integral of the spin density's size, which is 2.65 μB per atom, changes by −0.73% when squeezed and by +0.72% when stretched, so d ln m/d ln V is 0.36. The net moment changes by −0.043 and +0.040 μB per formula unit.", "The remaining notes are on the crystal's structure and ground state.", "The ground state leaves out spin–orbit coupling, which is strong on Rh, and can change or remove the moments, and with them the order and any gap."]}, "run_times": {"this_property": ["r²SCAN relaxation in a fixed cell, 7 runs (4 atoms, 4,096 k-points, spin-polarised): from 11 s (1 step) to 20 s (3 steps) on 16 vCPUs (AMD EPYC), summing to 98 s."]}}